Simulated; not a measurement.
{"formula": "SrSnS3", "space_group": "Pnma", "property": "effective masses", "method": {"name": "r²SCAN without spin–orbit coupling or phonons, as the bare bands' conductivity masses, averaged over each edge's carriers at 300 K", "program": "The DFT code and BoltzTraP2 26.3.1", "known_error": "In our tests against HSE06 with spin–orbit coupling, r²SCAN's mean masses were 8% off for the electrons of 12 semiconductors and 13% off for the holes of nine, which were mostly too light."}, "notes": ["A carrier's mass is the harmonic mean over directions.", "The distance to the next band is the least at one k-point, among the states within 0.1 eV of the edge.", "Coordinates of k are in the reciprocal axes of the conventional cell.", "The remaining notes are on the crystal's structure and ground state.", "The gap in r²SCAN is typically 20 to 30% too narrow, by our tests."], "values": {"electron_mass_mₑ": 0.66, "electron_masses_by_direction_mₑ": {"along b": 0.33, "along c": 1.2, "along a": 1.5}, "electron_density_of_states_mass_mₑ": 1.3, "effective_density_of_conduction_states_at_300_K_per_cm3": 3.6e+19, "conduction_bottom_at": "near k = (0.27, 0, 0)", "distance_to_the_next_conduction_band_eV": 0.0, "hole_mass_mₑ": 1.0, "hole_masses_by_direction_mₑ": {"along b": 0.68, "along a": 0.7, "along c": 34}, "hole_density_of_states_mass_mₑ": 3.2, "effective_density_of_valence_states_at_300_K_per_cm3": 1.4e+20, "valence_top_at": "near k = (0, 0.18, 0.11)", "distance_to_the_next_valence_band_eV": 0.0}, "structure": {"cell": {"a": 8.336, "b": 3.888, "c": 14.179}, "sites": [["Sr", "4c", 0.0754, 0.25, 0.1769], ["Sn", "4c", 0.3278, 0.25, 0.9422], ["S", "4c", 0.2039, 0.25, 0.785], ["S", "4c", 0.3472, 0.25, 0.5047], ["S", "4c", 0.4737, 0.25, 0.1043]], "relaxed_in": "r²SCAN", "starting_structure": "a calculated one from the Materials Project"}, "ground_state": {"method": "r²SCAN", "program": "dft", "energy_above_hull_meV_per_atom": 4, "magnetic_order": "none"}, "run_times": {"this_property": ["r²SCAN single point with band energies, 6 runs (20 atoms, 24 k-points): from 17 s (bands at 36 k-points) to 51 s (bands at 320 k-points) on 16 vCPUs (AMD EPYC), summing to 3.4 min.", "r²SCAN single point with band energies (20 atoms, 24 k-points, bands at 1 k-point): 14 s on 4 vCPUs (AMD EPYC).", "BoltzTraP2, band interpolation and Boltzmann transport (20 atoms, 7 bands, 556 irreducible k-points): 17 s on 4 vCPUs (Intel Xeon).", "Together these used 56 vCPU-minutes."]}}